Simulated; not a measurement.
{"formula": "Sr3FeSbO7", "space_group": "I4mm", "property": "altermagnetism and spin splitting", "method": {"name": "r²SCAN+U (U = 2.5 eV on Fe)", "program": "dft", "known_error": "Its classing of a given order agreed with a second analysis for all 137 antiferromagnets in our tests, so it is as sure as the calculated order and structure."}, "notes": ["In the calculated order, spins are opposed in all of the Fe–Fe pairs at 3.94 Å and in none at 5.58 Å. The real crystal's pattern can be another.", "The values leave out spin–orbit coupling.", "The remaining notes are on the crystal's structure and ground state.", "In our tests on oxides, the gap in r²SCAN with a U missed measured ones by 0.5 eV on average, and was about as often too wide as too narrow.", "r²SCAN+U can choose the wrong magnetic order, or give one to a crystal that really has none."], "values": {"is_altermagnet": false, "largest_spin_moment_within_a_sphere_μB": 3.86}, "structure": {"cell": {"a": 3.942, "c": 21.156}, "sites": [["Sr", "2a", 0, 0, 0], ["Sr", "2a", 0, 0, 0.1647], ["Sr", "2a", 0, 0, 0.3718], ["Fe", "2a", 0, 0, 0.5752], ["Sb", "2a", 0, 0, 0.7806], ["O", "2a", 0, 0, 0.4826], ["O", "2a", 0, 0, 0.6905], ["O", "2a", 0, 0, 0.8748], ["O", "4b", 0, 0.5, 0.085], ["O", "4b", 0, 0.5, 0.2858]], "relaxed_in": "r²SCAN+U (U = 2.5 eV on Fe)", "starting_structure": "a calculated one, made by putting other elements into a structure from the Materials Project or the Crystallography Open Database and relaxing it with the learned potential PET-OMat"}, "ground_state": {"method": "r²SCAN+U", "program": "dft", "energy_above_hull_meV_per_atom": 36, "magnetic_order": "antiferromagnetic"}, "notes_on_the_results": {"notes": ["It isn't an altermagnet, since a translation takes one spin's atoms to the other's, which makes the two spins' bands the same at every k-point. None of the orders that were searched is one."]}}